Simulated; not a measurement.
{"formula": "CaY2In3", "space_group": "P4/mmm", "property": "optical response and colour of a metal", "method": {"name": "r²SCAN", "program": "dft", "known_error": "In our tests on 21 metals, its reflectance near 633 nm missed the measured one by 4 percentage points in the median, but by 19 to 28 in copper, TiN and AuAl₂, and in an earlier test by 38 in VN."}, "notes": ["The spectrum is that of independent particles, without local fields or spin–orbit coupling. The free electrons' damping isn't calculated, but taken as 0.1 eV. The transitions between bands are smeared by 0.1 eV, and their lifetimes, which would smooth peaks and dips, are left out.", "A reflectance is a flat surface's at normal incidence, and the colour is that of its mirror reflection in daylight. They and ε are means over polarisations. The film is free-standing and has that mean ε, and the sunlight is AM1.5G. The sphere is far smaller than the wavelength, and a value for a range is a mean over photon energy. The dip is the lowest clear local minimum from 390 to 750 nm, and its place is only rough.", "The lowest plasmon is taken as the first energy at which ε₁ rises through zero with an ε₂ under 2, or under 5 if that zero is sharp. The strongest peak of energy loss can lie far higher. Over 8 eV ε₁ often grazes zero, so the plasmon can be many eV wide, and another zero could have counted. Its energy hasn't been tested against measurement."], "structure": {"cell": {"a": 3.725, "c": 11.661}, "sites": [["Ca", "1a", 0, 0, 0], ["Y", "2g", 0, 0, 0.3337], ["In", "1d", 0.5, 0.5, 0.5], ["In", "2h", 0.5, 0.5, 0.1697]], "relaxed_in": "r²SCAN", "starting_structure": "a calculated one from the Alexandria database"}, "values": {"unscreened_plasma_energy_of_free_electrons_eV": 3.93, "polarisation_of_plasmon_and_onset": "none, as they are those of the mean ε", "lowest_plasmon_eV": 12.16, "interband_onset_eV": null, "reflectance_percent": {"450 nm": 63, "550 nm": 63, "633 nm": 59, "650 nm": 58}, "permittivity_at_633_nm": {"ε1": -0.64, "ε2": 27}, "dip_in_reflectance": {"wavelength_nm": 720, "reflectance_percent": 56}, "interband_ε2": {"0.5 eV": 15, "0.75 eV": 22, "1 eV": 35, "1.25 eV": 31, "1.5 eV": 27, "2 eV": 27, "3 eV": 10, "5 eV": 5.4}, "plasmonic_quality_−ε1/ε2_at_633_nm": 0.02, "colour_CIELAB": {"L*": 83, "a*": -3, "b*": -1, "C*": 3}, "sunlight_absorbed_by_an_opaque_piece_percent": 40, "daylight_through_a_10_nm_film_percent": 17, "width_of_hyperbolic_range_eV": 0.0, "absorption_of_a_small_sphere_in_water_um2_per_um3": {"400 to 700 nm": 15, "700 to 1350 nm": 4.6}, "mean_interband_ε2_from_800_to_2500_nm": 27}, "ground_state": {"method": "r²SCAN", "program": "dft", "energy_above_hull_meV_per_atom": 16, "magnetic_order": "none"}, "notes_on_the_results": {"notes": ["The mean ε₁ first rises through zero at 0.65 eV, but with an ε₂ of 22 that is too damped to count as a plasmon. The lowest zero that is sharp, or has little loss, is the plasmon at 12.16 eV.", "Up to 8 eV, the mean ε₂ of the transitions between bands has a local peak of 38 at 1.1 eV. It is already over 1 at 0.3 eV, the lowest energy that is looked at, so no onset is given. A clear window, in which it stays under 1 just above the plasmon, is looked for only where the plasmon lies under 5 eV.", "At 633 nm, depending on the polarisation, it reflects 60% across c and 58% along c, a contrast of 2 points.", "The absorption of a small sphere of it in water has no strong, clear peak between 0.5 and 5 eV, but rises to 84 μm² per μm³ by 5 eV. The sphere's plasmon needs ε₁ near −3.5 and a small ε₂.", "From 1.12 eV to 1.68 eV, ε₁ is negative for one polarisation and positive for another, and that is the widest of several such stretches. But to count as hyperbolic it has to be larger in size than ε₂ in both, and no such range is 0.05 eV wide. Within that stretch it comes nearest at 1.48 eV, where ε is 3.8 + 29i across c and −2.1 + 25i along c."]}, "run_times": {"this_property": ["r²SCAN single point with independent-particle optics (6 atoms, 384 k-points, 60 empty bands, k·p interpolation between the k-points): 12 min on 4 vCPUs (AMD EPYC)."]}}